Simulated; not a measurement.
{"title": "Selective deposition: a molecule's loss from a full layer of Si(nPr)(OMe)₃ [trimethoxy(propyl)silane] on TiN(111), with a full layer of O in the places of the next N, and H on one O in three, by heat", "notation": "A star marks what is bound to the surface. Where an atom or a bond is called the face's, it may be the layer's.", "scope": "Only a few sorts of loss were searched, and “the by-product” is whatever leaves the layer. The molecule's going back as it came isn't among them. No other isomer of what leaves was searched.", "series": [{"series": "Selective deposition: a molecule's loss from a layer of Si(nPr)(OMe)₃ [trimethoxy(propyl)silane] on each surface, by heat", "what_changes": "the surface"}, {"series": "Selective deposition: a molecule's loss from a layer of each inhibitor on TiN(111), with a full layer of O in the places of the next N, and H on one O in three, by heat", "what_changes": "the inhibitor"}], "method": {"slab": "The slab was cut from the bulk crystal, with 7 atomic layers, of which 4 are Ti. The lowest 3 are held at the bulk's places. A held layer of O covers its back. Its pattern was then repeated in a wider cell. It carries a layer of SiC₅H₁₃O₂ from Si(nPr)(OMe)₃, held by Si–O bonds, in place of some of the face's H (Si(nPr)(OMe)₃ + H* → SiC₅H₁₃O₂* + CH₄O), with 3 in the cell, or 1.8 per nm². Learned potentials proposed that packing, and it's full by our own criterion. For each sort of loss up to three molecules were tried, from the half that the potential finds better held (or the nearest pairs, for a disulfide), and the easiest is given. A weaker one may go sooner, and the last ones later. For this record DFT relaxed all but the 84 held atoms of the slab's 256 (Ti₈₄Si₃C₁₅H₄₃N₆₃O₄₈), in a periodic cell of 13.69 by 13.69 Å at 120° (1.62 nm²) that is 30 Å high.", "dft": "Plane-wave PAW DFT, with a cutoff of 540 eV (around which the plane waves fade out), a 2×2 mesh of k-points shifted from Γ by 0.5 and 0.5 of a step, Gaussian smearing of 0.2 eV and a dipole correction. Each gas is one molecule in a box, at the same cutoff. Structures were converged on r²SCAN+rVV10's own forces, to 0.03 eV/Å unless a doubt says otherwise, by our optimiser, in which a learned potential only chooses the next point. Each energy is then a single point with a search for lower electronic states, magnetic ones included. The values in optB88-vdW, rev-vdW-DF2 and RPBE are such single points on r²SCAN+rVV10's structures, and not those methods' own minima or saddles. RPBE has no dispersion term, so can put a state that dispersion binds, as it does a large adsorbed molecule, far too high.", "search_for_reactions": "The sorts of reaction were chosen by rule, from the molecule's groups and the face's sites. Each was searched with the potential PET-MAD (PET-MAD-S 1.6, learned from r²SCAN without spin), with D3(BJ) added, from many conformers at a few sites of each kind, by climbing from half-made bonds and by driving them. DFT followed the likeliest paths of the likeliest sorts, going by their tops and by how firmly their products are held. A product is its own path's, and a lower one may lie at another site. A saddle has a negative curvature in DFT, and was followed down on both sides. No barrier was searched for between the layer and a path's own start. A lower path, or another reaction altogether, may exist.", "warnings": "The optimiser's points go through the program's interface for dynamics, which can warn of a trajectory's energy whenever the search jumps to an unrelated structure. A real change of electronic state at a given structure shows against its single point, and is then listed as a doubt.", "states": "All of these are r²SCAN+rVV10's, unless a key names another method. An atom's number is its place in the cell, and a bonded neighbour is any atom within about 1.3 times the sum of the covalent radii, which at a saddle can be a mere contact. Energies count from the surface before the step, with any arriving gas far away. An imaginary wavenumber is from DFT's curvature along a direction that the optimiser's model gave, so its size is a lower limit. Where a molecule has no bound empty level, its LUMO is a state of its box. The dipole is the whole cell's, and is positive where its positive end is on top. Lists of vibrations hold the other atoms still, and so can give a smaller imaginary one. Positions are those of the molecule and the atoms that hold it, with the vacuum along +z."}, "known_errors": ["This method's transition states missed our check against measurements: r²SCAN+rVV10 put 18 of 19, mostly of small molecules on silicon and metals, lower against the gas than experiments do, and was off by 0.38 eV on average (76% of their mean size, or 3.7 decades in a rate at 250 °C), and rev-vdW-DF2 by 0.30 eV (59%). A second check judged r²SCAN+rVV10's mean errors by pass marks that we fixed beforehand. Its measurements are mostly of small molecules, and its desorptions mostly of weakly bound ones, near 200 K. The 55 free-energy barriers to desorption from metals were 22% off, mostly too high, which passes, but is no better than guessing one value for all (rev-vdW-DF2 was 30% off, mostly too low, and misses). Without Au and Ag r²SCAN+rVV10's error is 32%, which would miss. The 31 on bare oxides and graphite were 18% off, which passes (rev-vdW-DF2 was 29% off, and misses). The 20 prefactors of desorption were 1.5 decades off, mostly too high, which only just passes, but is no better than guessing one value for all. The 16 free-energy barriers to a first reaction on metals were 26% off, mostly too low, which misses (rev-vdW-DF2 was 26% off, mostly too low, and misses). The 14 free-energy barriers to a layer's decomposition on metals were 51% off, mostly too high, which misses, and is no better than guessing one value for all (rev-vdW-DF2 was 50% off, and misses). The worst was four times too high, in a perfect layer that left its fragments no free site, and 3 more layers gave no value. The 10 chances that a precursor reacts at a collision were 4.2 decades off, too high in 8, which misses, and is no better than guessing one value for all (rev-vdW-DF2 was 4.0 decades off, too high in 8, and misses). About half of those references are our estimates from the dose that saturates a face, whereas the calculation is for its best site. The 12 chances that H₂ or CH₄ reacts at a collision with a metal were 1.6 decades off, too high in 12, which passes (rev-vdW-DF2 was 1.0 decades off, too high in 10, and passes). The 43 full layers' densities were 27% off, which misses. On metals the outcome was right for 42 of 43 molecules that react on heating, and 18 of 27 that leave whole, which misses. Another 5 of its slowest cases hadn't ended. No rate was checked for a precursor of Mo, Ru or Hf, on a native oxide, or for any precursor on a layer.", "Outside the rates, energies are electronic ones, extrapolated to no smearing, with no zero-point, thermal or entropy terms and no spin–orbit coupling. They hold for this slab and coverage, and the slab's size wasn't varied for this case.", "The layer is one small, perfect patch, and its neighbours' rearranging adds noise to every energy. A molecule beside a gap, a step or an earlier loss may go much sooner. One that has made further bonds to the face or to its neighbours, which this layer leaves out, may go much later.", "These are calculated steps on ideal slabs, and no forecast of whether or where a film grows, even where the methods agree. A rule that we built on such steps called 22 of 50 published cases of selective deposition rightly (44%), where always saying “no selectivity” gets 25.", "Our oxidised TiN ends in a closed, ordered layer, in which each O is bonded to three Ti, with no terminal OH or open Ti. In r²SCAN+rVV10 at 250 °C, eight inhibitors reacted 3 to 26 decades more slowly on it than on our amorphous TiO₂, so a real, disordered oxide on TiN may be far more reactive."], "doubts": ["The full, ordered layer is an idealised ending."], "reactions": [{"sort": "loss of its tail with a proton of the face's", "equation": "C₅H₁₃O₂Si* + H* → C₃H₈ + C₂H₆O₂Si*", "reacting_bonds": {"where_the_path's_search_began": "with the proton of an OH bonded to three Ti, for the first molecule that was tried", "bonds_to_form": ["H158–C239"], "bonds_to_break": ["Si236–C239", "O154–H158"], "pairs_that_the_search_drew_together": ["Si236–O154"]}, "outcome": "One saddle was found on the path.", "doubts": ["Some of these results are doubtful; see the notes after them."], "values": [{"quantity": "energy of the highest saddle, from the surface before it", "eV": {"r²SCAN+rVV10": 1.9, "optB88-vdW": 1.89, "rev-vdW-DF2": 1.85, "RPBE": 1.86}, "agreement": "The slab's 3 methods with dispersion agree on the sign, and span 0.05 eV, or 3% of r²SCAN+rVV10's value. RPBE, without dispersion, has the same sign as r²SCAN+rVV10."}, {"quantity": "energy of the path's last minimum, from the surface before it. It lies near or above the products apart, and no barrier between the two is known", "eV": {"r²SCAN+rVV10": 1.77, "optB88-vdW": 1.67, "rev-vdW-DF2": 1.7, "RPBE": 1.62}, "agreement": "The slab's 3 methods with dispersion agree on the sign, and span 0.10 eV, or 6% of r²SCAN+rVV10's value. RPBE, without dispersion, has the same sign as r²SCAN+rVV10."}, {"quantity": "reaction energy with the by-product in the gas, from the surface before it", "eV": {"r²SCAN+rVV10": 0.55, "optB88-vdW": 0.64, "rev-vdW-DF2": 0.49, "RPBE": -0.58}, "agreement": "The slab's 3 methods with dispersion agree on the sign, and span 0.15 eV, or 27% of r²SCAN+rVV10's value. RPBE, without dispersion, has the opposite sign to r²SCAN+rVV10."}], "states": [{"state": "the path's start", "is": "a minimum", "energy_eV": 0.45, "lengths_Å": {"H158–C239": 2.4, "Si236–C239": 1.88, "O154–H158": 0.96, "Si236–O154": 3.48}}, {"state": "the saddle", "is": "a saddle", "energy_eV": 1.9, "lengths_Å": {"H158–C239": 1.22, "Si236–C239": 2.14, "O154–H158": 1.5, "Si236–O154": 3.22}, "angles_deg": {"Si236–C239–H158": 68, "O154–H158–C239": 151}, "imaginary_wavenumber_per_cm": 616, "bonded_neighbours_Å": {"O154": "Ti135 2.02, Ti127 2.02, Ti143 2.04", "H158": "C239 1.22", "Si236": "O248 1.58, O253 1.60, O162 1.62, C239 2.14", "C239": "H246 1.10, H245 1.10, H158 1.22, C238 1.53, Si236 2.14"}, "bader_charges_e": {"O154": -1.27, "H158": 0.32, "Si236": 3.23, "C239": -0.58}, "work_function_eV": 2.84, "dipole_e_Å": 2.77}, {"state": "the path's end", "is": "a minimum", "energy_eV": 1.77, "lengths_Å": {"H158–C239": 1.13, "Si236–C239": 2.57, "O154–H158": 2.19, "Si236–O154": 3.5}, "bonded_neighbours_Å": {"O154": "Ti135 1.97, Ti143 1.99, Ti127 1.99", "H158": "C239 1.13", "Si236": "O248 1.57, O253 1.58, O162 1.59", "C239": "H245 1.09, H246 1.09, H158 1.13, C238 1.52"}, "bader_charges_e": {"O154": -1.25, "H158": -0.13, "Si236": 3.22, "C239": -0.02}, "work_function_eV": 2.73, "dipole_e_Å": 2.86}, {"state": "the surface after the step", "is": "a minimum", "lengths_Å": {"Si236–O154": 1.68}, "bonded_neighbours_Å": {"O154": "Si236 1.68, Ti127 2.15, Ti135 2.16, Ti143 2.37", "Si236": "O248 1.60, O253 1.61, O154 1.68, O162 1.69, Ti127 2.73"}, "bader_charges_e": {"O154": -1.54, "Si236": 3.31}, "work_function_eV": 3.32, "dipole_e_Å": 2.33, "other_bonds_since_the_reactants": "Ti127–Si236 formed"}, {"state": "the leaving gas", "is": "a molecule of C₃H₈", "lengths_Å": {"H158–C239": 1.09}, "bonded_neighbours_Å": {"H158": "C239 1.09", "C239": "H158 1.09, H246 1.09, H245 1.09, C238 1.52"}, "bader_charges_e": {"H158": -0.02, "C239": 0.05}, "homo_lumo_gap_eV": {"r²SCAN+rVV10": 7.92}}], "vibrations_at_its_top": {"method": "r²SCAN+rVV10, harmonic, with imaginary wavenumbers written as negative", "moving_atoms": "C3H8OSi", "zero_point_energy_less_the_reactants_eV": -0.12, "wavenumbers_per_cm": [3099, 3096, 3070, 3049, 3042, 3011, 2973, 1833, 1498, 1492, 1482, 1479, 1399, 1364, 1331, 1267, 1234, 1137, 1063, 1040, 929, 887, 813, 733, 732, 694, 626, 492, 442, 410, 391, 293, 264, 238, 191, 134, 97, 48, -607]}, "positions_Å": {"the saddle": "Ti127 1.25 6.73 14.16; Ti135 0.33 9.61 14.28; Ti143 -1.65 7.34 14.31; O154 0.05 7.89 15.30; H158 0.70 7.50 16.59; O162 2.86 7.37 15.51; Si236 2.66 7.38 17.12; C237 -0.75 7.79 19.73; C238 -0.19 8.23 18.39; C239 0.63 7.11 17.75; H240 -1.38 8.57 20.17; H241 -1.36 6.89 19.63; H242 0.05 7.57 20.44; H243 -0.98 8.52 17.70; H244 0.45 9.11 18.53; H245 1.33 6.73 18.51; H246 0.04 6.23 17.48; O248 2.98 8.69 17.94; O253 3.42 6.19 17.86", "the surface after the step": "Ti127 1.29 6.72 14.11; Ti135 0.34 9.64 14.25; Ti143 -1.68 7.32 14.31; O154 0.25 7.92 15.55; O162 2.75 7.43 15.53; Si236 1.51 7.73 16.64; O248 1.79 8.89 17.71; O253 1.25 6.43 17.55"}, "notes_on_the_results": {"doubts": ["The path's start lies 0.45 eV above the surface before the step. No path up to it was converged, so a higher saddle may lie there."]}}, {"sort": "leaving with a proton of the face's", "equation": "C₅H₁₃O₃Si* + H* → C₅H₁₄O₃Si", "reacting_bonds": {"where_the_path's_search_began": "with the proton of an OH bonded to three Ti, for the first molecule that was tried", "bonds_to_form": ["H158–O162"], "bonds_to_break": ["O154–H158"], "bonds_free_to_break_or_stay": ["O162–Ti127", "O162–Ti137", "O162–Ti144"]}, "outcome": "One saddle was found on the path.", "values": [{"quantity": "energy of the highest saddle, from the surface before it", "eV": {"r²SCAN+rVV10": 1.82, "optB88-vdW": 1.76, "rev-vdW-DF2": 1.73, "RPBE": 1.74}, "agreement": "The slab's 3 methods with dispersion agree on the sign, and span 0.09 eV, or 5% of r²SCAN+rVV10's value. RPBE, without dispersion, has the same sign as r²SCAN+rVV10."}, {"quantity": "reaction energy with all the products on the surface, from the surface before it", "eV": {"r²SCAN+rVV10": 1.75, "optB88-vdW": 1.66, "rev-vdW-DF2": 1.66, "RPBE": 1.59}, "agreement": "The slab's 3 methods with dispersion agree on the sign, and span 0.09 eV, or 5% of r²SCAN+rVV10's value. RPBE, without dispersion, has the same sign as r²SCAN+rVV10."}, {"quantity": "reaction energy with the by-product in the gas, from the surface before it", "eV": {"r²SCAN+rVV10": 3.46, "optB88-vdW": 3.6, "rev-vdW-DF2": 3.22, "RPBE": 0.79}, "agreement": "The slab's 3 methods with dispersion agree on the sign, and span 0.38 eV, or 11% of r²SCAN+rVV10's value. RPBE, without dispersion, has the same sign as r²SCAN+rVV10."}, {"quantity": "desorption energy of the by-product, which includes the surface's relaxation afterwards, with no barrier searched for", "eV": {"r²SCAN+rVV10": 1.71, "optB88-vdW": 1.94, "rev-vdW-DF2": 1.56, "RPBE": -0.8}, "agreement": "The slab's 3 methods with dispersion agree on the sign, and span 0.38 eV, or 22% of r²SCAN+rVV10's value. RPBE, without dispersion, has the opposite sign to r²SCAN+rVV10."}], "states": [{"state": "the saddle", "is": "a saddle", "energy_eV": 1.82, "lengths_Å": {"H158–O162": 1.16, "O154–H158": 1.32, "O162–Ti127": 2.25, "O162–Ti137": 2.95, "O162–Ti144": 2.36}, "angles_deg": {"O154–H158–O162": 154, "Ti127–O162–H158": 66, "Ti137–O162–H158": 138, "Ti144–O162–H158": 100}, "imaginary_wavenumber_per_cm": 859, "bonded_neighbours_Å": {"Ti127": "O170 1.98, O154 2.06, O162 2.25, N112 2.00, N116 2.05, N123 2.11, H158 2.07", "Ti137": "O152 1.96, O171 1.97, N126 1.99, N108 2.11, N116 2.12", "Ti144": "O168 1.96, O150 1.97, O162 2.36, N117 2.06, N123 2.11, N108 2.15", "O154": "Ti135 2.03, Ti143 2.05, Ti127 2.06", "H158": "O162 1.16, Ti127 2.07", "O162": "H158 1.16, Si236 1.71, Ti127 2.25, Ti144 2.36"}, "bader_charges_e": {"Ti127": 1.89, "Ti137": 1.88, "Ti144": 1.93, "O154": -1.29, "H158": 0.62, "O162": -1.52}, "work_function_eV": 3.39, "dipole_e_Å": 2.28}, {"state": "the path's end", "is": "a minimum", "energy_eV": 1.75, "lengths_Å": {"H158–O162": 1.01, "O154–H158": 1.71, "O162–Ti127": 2.37, "O162–Ti137": 2.96, "O162–Ti144": 2.43}, "bonded_neighbours_Å": {"Ti127": "O170 1.97, O154 2.01, O162 2.37, N112 2.00, N116 2.08, N123 2.12", "Ti137": "O152 1.96, O171 1.98, N126 1.98, N108 2.11, N116 2.11", "Ti144": "O168 1.96, O150 1.97, O162 2.43, N117 2.03, N123 2.12, N108 2.14", "O154": "Ti143 1.99, Ti135 2.00, Ti127 2.01", "H158": "O162 1.01", "O162": "H158 1.01, Si236 1.73, Ti127 2.37, Ti144 2.43"}, "bader_charges_e": {"Ti127": 1.9, "Ti137": 1.88, "Ti144": 1.91, "O154": -1.26, "H158": 0.63, "O162": -1.5}, "work_function_eV": 3.31, "dipole_e_Å": 2.34}, {"state": "the surface after the step", "is": "a minimum", "bonded_neighbours_Å": {"Ti127": "O154 1.96, O170 1.96, N112 2.04, N116 2.11, N123 2.12", "Ti137": "O152 1.97, O171 1.98, N126 2.05, N116 2.11, N108 2.12", "Ti144": "O168 1.96, O150 1.97, N117 2.05, N108 2.12, N123 2.12", "O154": "Ti135 1.95, Ti127 1.96, Ti143 1.98"}, "bader_charges_e": {"Ti127": 1.77, "Ti137": 1.73, "Ti144": 1.75, "O154": -1.22}, "work_function_eV": 3.42, "dipole_e_Å": 2.24}]}], "rates": {"about": "Rates are by transition-state theory, from each named method's energies on r²SCAN+rVV10's structures, with a value for each temperature. The spread is the range of the methods' logarithms. rev-vdW-DF2 and optB88-vdW are close kin, so their agreement shows little. Gases are ideal, with their translation, rigid rotation, symmetry number and spin. Calculated vibrations are r²SCAN+rVV10's harmonic ones, of the whole molecule and of the surface's light atoms that it engages. A small imaginary one counts as real, and any under 50 cm⁻¹ is raised to that. Estimated vibrations come from a rule of ours, which turns a gas's rigid motions into soft vibrations and is fitted to calculated ones, so their prefactors are only typical ones. On 919 calculated states, most of them outside that fit, it misses the free energy's thermal part by 12% on average (about 13-fold in a rate at 280 °C), and by far more with bulky ligands, so it's shifted to match a like calculated state where there is one. Every site is taken to cover 0.2 nm², to match the calculated one, to ignore its neighbours and to trap each molecule that strikes it while it's empty. Desorption follows from that by detailed balance. “At once” marks a constant over kT/h, about 10¹³ s⁻¹, where this theory fails and no spread is given. A reaction's rate is how fast an unreacted site is converted for good, if that were its only reaction. A layer's group that leaves as a molecule counts as lost only once it's in the gas. Tunnelling, other conformers and a weakly bound molecule's free gliding are left out, so the spread isn't the whole error. These are single steps on an ideal face, and not rates of growth.", "celsius": [150, 250, 350, 450], "reactions": [{"equation": "C₅H₁₃O₂Si* + H* → C₃H₈ + C₂H₆O₂Si*", "vibrations": "calculated", "over_its_transition_state": {"log10_prefactor_per_second_at_250_C": 13.3, "arrhenius_activation_energy_eV_at_250_C": {"r²SCAN+rVV10": 1.81, "rev-vdW-DF2": 1.76, "optB88-vdW": 1.8}, "log10_rate_constant_per_second": {"r²SCAN+rVV10": [-8.3, -4.1, -1.3, 0.7], "rev-vdW-DF2": [-7.7, -3.7, -0.9, 1.0], "optB88-vdW": [-8.1, -4.0, -1.2, 0.8], "spread": [0.6, 0.4, 0.4, 0.3]}}, "log10_reverse_rate_constant_per_second": {"r²SCAN+rVV10": [11.6, 11.7, 11.8, 11.9], "rev-vdW-DF2": [11.5, 11.6, 11.7, 11.8], "optB88-vdW": [10.6, 10.9, 11.1, 11.3], "spread": [1.0, 0.8, 0.7, 0.6]}, "log10_rate_per_site_per_second_if_it_were_the_only_reaction": {"r²SCAN+rVV10": [-8.3, -4.1, -1.3, 0.7], "rev-vdW-DF2": [-7.7, -3.7, -0.9, 1.0], "optB88-vdW": [-8.1, -4.0, -1.2, 0.8], "spread": [0.6, 0.4, 0.4, 0.3]}}, {"equation": "C₅H₁₃O₃Si* + H* → C₅H₁₄O₃Si", "vibrations": "estimated", "over_its_transition_state": {"log10_prefactor_per_second_at_250_C": 13.3, "log10_rate_constant_per_second": {"r²SCAN+rVV10": [-7.3, -3.4, -0.7, 1.2], "rev-vdW-DF2": [-6.3, -2.6, 0.0, 1.8], "optB88-vdW": [-6.6, -2.8, -0.2, 1.7], "spread": [1.0, 0.8, 0.7, 0.6]}}, "log10_rate_per_site_per_second_if_it_were_the_only_reaction": {"r²SCAN+rVV10": [-19.9, -12.2, -7.1, -3.4], "rev-vdW-DF2": [-17.0, -9.9, -5.1, -1.7], "optB88-vdW": [-21.6, -13.6, -8.2, -4.4], "spread": [4.6, 3.7, 3.1, 2.7]}}]}, "run_times": ["r²SCAN+rVV10 relaxation, with the learned potential PET-MAD choosing the steps, 2 runs (256 atoms): 215 to 479 s each on 32 vCPUs (AMD EPYC, Intel Xeon).", "r²SCAN+rVV10 single point, with a search for lower electronic states, 9 runs (233 to 256 atoms): 967 to 1,734 s each on 32 vCPUs (AMD EPYC, Intel Xeon).", "search for the step's paths with the learned potential PET-MAD and D3(BJ), 2 runs (256 atoms): 2,900 to 5,910 s each on 32 vCPUs (AMD EPYC, Intel Xeon).", "r²SCAN+rVV10 search for saddles and their ends in the DFT code, with the learned potential PET-MAD choosing the steps, 2 runs (256 atoms): 3,758 to 3,816 s each on 32 vCPUs (AMD EPYC, Intel Xeon).", "r²SCAN+rVV10 relaxation, with the learned potential PET-MAD choosing the steps, 2 runs (233 to 245 atoms): 1,211 to 3,626 s each on 16 vCPUs (Intel Xeon).", "r²SCAN+rVV10 single point, with a search for lower electronic states (245 atoms): 2,687 s on 16 vCPUs (AMD EPYC).", "r²SCAN+rVV10 relaxation of a molecule in the DFT code, with the learned potential PET-MAD choosing the steps, 2 runs (11 to 23 atoms): 70 to 186 s each on 8 vCPUs (Intel Xeon).", "r²SCAN+rVV10 single point of a molecule in the DFT code, with a search for lower electronic states, 2 runs (11 to 23 atoms): 35 to 67 s each on 8 vCPUs (Intel Xeon).", "rev-vdW-DF2 single point of a molecule in the DFT code, with a search for lower electronic states, 2 runs (11 to 23 atoms): 27 to 150 s each on 8 vCPUs (Intel Xeon).", "optB88-vdW single point of a molecule in the DFT code, with a search for lower electronic states, 2 runs (11 to 23 atoms): 50 to 52 s each on 8 vCPUs (Intel Xeon).", "RPBE single point of a molecule in the DFT code, with a search for lower electronic states, 2 runs (11 to 23 atoms): 29 to 55 s each on 8 vCPUs (Intel Xeon).", "rev-vdW-DF2 single point, with a search for lower electronic states (256 atoms): 1,751 s on 32 vCPUs (Intel Xeon).", "optB88-vdW single point, with a search for lower electronic states (256 atoms): 517 s on 32 vCPUs (AMD EPYC).", "RPBE single point, with a search for lower electronic states (256 atoms): 565 s on 32 vCPUs (AMD EPYC).", "rev-vdW-DF2 single points on 3 structures in the DFT code, with a search for lower electronic states, 2 runs (256 atoms): 1,849 to 1,963 s each on 32 vCPUs (AMD EPYC, Intel Xeon).", "optB88-vdW single points on 3 structures in the DFT code, with a search for lower electronic states, 2 runs (256 atoms): 1,763 to 2,273 s each on 32 vCPUs (AMD EPYC).", "RPBE single points on 3 structures in the DFT code, with a search for lower electronic states, 2 runs (256 atoms): 2,262 to 5,971 s each on 32 vCPUs (AMD EPYC, Intel Xeon).", "a run of the DFT code that needed more memory (233 atoms): 4,177 s on 16 vCPUs (Intel Xeon).", "r²SCAN+rVV10 force constants by finite differences in the DFT code, 3 runs (256 atoms): 3,964 to 5,182 s each on 32 vCPUs (AMD EPYC, Intel Xeon).", "r²SCAN+rVV10 force constants by finite differences in the DFT code (245 atoms): 995 s on 16 vCPUs (AMD EPYC).", "r²SCAN+rVV10 force constants by finite differences in the DFT code (11 atoms): 639 s on 8 vCPUs (Intel Xeon)."]}